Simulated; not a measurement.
{"series": "AlH(dmap)* → Al(dmap)* + H* (dmap is 1-dimethylamino-2-propoxide, C5H12NO), on the clean faces of conductors", "what_changes": "the face", "about": "These values are gathered from the members' own records, and the series may have further members that aren't given here. A pair of members is compared in the methods that have both. The methods disagree on it if two put it in opposite orders, each by more than any stated margin, and it's otherwise too close to tell if one is within that margin. Signs are counted likewise. A percentage is null where the mean size is within the margin. Agreement between methods doesn't show that they're right.", "quantities": [{"quantity": "the reaction's energy, in eV", "methods_and_checks": ["Plane-wave PAW DFT. rev-vdW-DF2 made the structures and vibrations, from starts that learned potentials proposed, and r²SCAN+rVV10, optB88-vdW and RPBE are single points on those structures. optB88-vdW is close kin to rev-vdW-DF2, so their agreement shows little, and RPBE has no dispersion, so it binds large fragments too weakly. A star marks what is adsorbed. Each fragment is alone in its cell on a clean face, where a film that grows is crowded and rough. Energies are electronic, with no zero-point energy unless they say so. Against 9 binding energies of H, O and small molecules on Ru, Rh and Ir, derived from measurements, the mean absolute error was 0.33 eV (29% of the mean size) in rev-vdW-DF2, 0.49 (43%) in r²SCAN+rVV10, 0.33 (29%) in optB88-vdW and 0.29 (25%) in RPBE. In rev-vdW-DF2, all of them were too strong. RPBE's error is mostly that of NH₃ and two alkanes, which it binds too weakly or not at all. In rev-vdW-DF2, 7 differences between them of over 0.2 eV (0.61 on average) were 25% off, and 100% had the right sign. So rev-vdW-DF2 missed our pass mark (0.2 eV and 25%, with differences under 50% off and 85% right in sign). Trends between faces are barely tested. No measured case had a halogen, a precursor or a large ligand, or was on Mo or a compound. In all 26 whole reactions that were checked against tabulated enthalpies (of metal halides, carbonyls and RuO₄), all four methods put the way from the gaseous precursor to the film too far uphill, by a mean 1.6 to 1.9 eV a molecule (47% to 57% of the mean size). Their spread doesn't show this error, and how it's shared among the steps is unknown."], "members": [{"member": "Cu(111)", "rev-vdW-DF2": -0.14, "r²SCAN+rVV10": -0.15, "optB88-vdW": -0.11, "RPBE": -0.2}, {"member": "Ni(111)", "rev-vdW-DF2": -1.58, "r²SCAN+rVV10": -1.25, "optB88-vdW": -1.52, "RPBE": -2.11}, {"member": "NiAl(100)", "rev-vdW-DF2": -0.03, "r²SCAN+rVV10": 0.01, "optB88-vdW": -0.04, "RPBE": -0.11}, {"member": "NiAl(110)", "rev-vdW-DF2": -0.01, "r²SCAN+rVV10": -0.15, "optB88-vdW": 0.12, "RPBE": -0.28}, {"member": "Ni₂Al₃(10-11)", "rev-vdW-DF2": 0.02, "r²SCAN+rVV10": 0.11, "optB88-vdW": -0.02, "RPBE": -0.06}, {"member": "η₂-CuAl(001)", "rev-vdW-DF2": 0.29, "r²SCAN+rVV10": 0.36, "optB88-vdW": 0.26, "RPBE": 0.2}, {"member": "θ-CuAl₂(001)", "rev-vdW-DF2": 0.39, "r²SCAN+rVV10": 0.52, "optB88-vdW": 0.36, "RPBE": 0.29}, {"member": "θ-CuAl₂(101)", "rev-vdW-DF2": -0.12, "r²SCAN+rVV10": -0.22, "optB88-vdW": 0.01, "RPBE": -0.12}], "agreement": {"margin": 0.05, "all methods but RPBE": {"on_each_member's_sign": {"agree": 4, "disagree": 1, "too_close_to_tell": 3}, "on_each_pair's_order": {"agree": 21, "disagree": 3, "too_close_to_tell": 4}}, "all methods": {"on_each_member's_sign": {"agree": 4, "disagree": 2, "too_close_to_tell": 2}, "on_each_pair's_order": {"agree": 20, "disagree": 5, "too_close_to_tell": 3}}, "r²SCAN+rVV10 against rev-vdW-DF2": {"on_each_member's_sign": {"agree": 5, "disagree": 0, "too_close_to_tell": 3}, "on_each_pair's_order": {"agree": 23, "disagree": 0, "too_close_to_tell": 5}, "mean_difference": 0.0513, "mean_absolute_difference_as_percent_of_the_mean_size": 35.3, "mean_absolute_difference_in_changes_between_members_as_percent_of_their_mean_size": 29.1}, "optB88-vdW against rev-vdW-DF2": {"on_each_member's_sign": {"agree": 4, "disagree": 0, "too_close_to_tell": 4}, "on_each_pair's_order": {"agree": 22, "disagree": 0, "too_close_to_tell": 6}, "mean_difference": 0.03, "mean_absolute_difference_as_percent_of_the_mean_size": 17.8, "mean_absolute_difference_in_changes_between_members_as_percent_of_their_mean_size": 14.0}, "RPBE against rev-vdW-DF2": {"on_each_member's_sign": {"agree": 5, "disagree": 0, "too_close_to_tell": 3}, "on_each_pair's_order": {"agree": 21, "disagree": 2, "too_close_to_tell": 5}, "mean_difference": -0.151, "mean_absolute_difference_as_percent_of_the_mean_size": 46.9, "mean_absolute_difference_in_changes_between_members_as_percent_of_their_mean_size": 29.5}}}, {"quantity": "the barrier, as the rise from the reactants to the highest of them, the top and the products, in eV", "methods_and_checks": ["Plane-wave PAW DFT. rev-vdW-DF2 made the structures and vibrations, from starts that learned potentials proposed, and r²SCAN+rVV10, optB88-vdW and RPBE are single points on those structures. optB88-vdW is close kin to rev-vdW-DF2, so their agreement shows little, and RPBE has no dispersion, so it binds large fragments too weakly. A star marks what is adsorbed. Each fragment is alone in its cell on a clean face, where a film that grows is crowded and rough. Energies are electronic, with no zero-point energy unless they say so. Against 15 barriers of small molecules on Ru, Rh, Ir and NiAl, derived from measurements (three are those of functionals that match molecular beams, one of them RPBE), the mean absolute error was 0.41 eV (46% of the mean size) in rev-vdW-DF2, 0.50 (55%) in r²SCAN+rVV10, 0.35 (39%) in optB88-vdW and 0.16 (18%) in RPBE. On average rev-vdW-DF2 put the 7 from the gas 0.56 eV (77%) too low, the 5 splittings on the surface 0.29 eV (31%) too low and the 3 recombinations 0.28 eV (22%) too high. In rev-vdW-DF2, 29 differences between them of over 0.2 eV (0.87 on average) were 58% off, and 86% had the right sign. So rev-vdW-DF2 missed our pass mark (0.2 eV and 25%, with differences under 50% off and 85% right in sign). RPBE met it. Trends between faces are barely tested. No measured case had a halogen, a precursor or a large ligand, or was on Mo or a silicide. In all 26 whole reactions that were checked against tabulated enthalpies (of metal halides, carbonyls and RuO₄), all four methods put the way from the gaseous precursor to the film too far uphill, by a mean 1.6 to 1.9 eV a molecule (47% to 57% of the mean size). Their spread doesn't show this error, and how it's shared among the steps is unknown."]}]}